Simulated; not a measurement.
{"formula": "RbBr", "space_group": "Fm-3m", "property": "the elastic constants, and the bulk, shear and Young's moduli", "method": {"name": "small strains, starting from the crystal as relaxed in vdW-DF3-opt2", "program": "VASP 6.6.1", "run_in": "vdW-DF3-opt2", "as_run": ["VASP strained the relaxed crystal, in vdW-DF3-opt2."], "in_general": "The cell is strained slightly along each independent direction, its atoms are relaxed, and the elastic constants are read from the stresses, in the ground state's own method and magnetic order. The moduli are Hill's means for a dense polycrystal at 0 K. They say how a perfect crystal gives at first, and nothing of when it yields or breaks. Our DFT code, VASP or ABINIT gives the forces and stresses, and our own scripts fit the constants to them. Outside our DFT code they also relax the atoms, and they correct VASP's stress for its cutoff."}, "notes": ["VASP strained the relaxed crystal, in vdW-DF3-opt2."], "caution": "Some of these results are doubtful; see the notes after them.", "structure": {"cell": {"a": 6.834}, "sites": [["Rb", "4a", 0, 0, 0], ["Br", "4b", 0.5, 0.5, 0.5]], "relaxed_in": "vdW-DF3-opt2", "starting_structure": "a measured one from the Crystallography Open Database"}, "values": {"bulk_modulus_in_GPa": 15, "shear_modulus_in_GPa": 7, "Young's_modulus_in_GPa": 19}, "notes_on_the_results": {"notes": ["Elastic constants in GPa (atoms relaxed under strains of about 1%): C₁₁ = 39.8, C₁₂ = 3.2, C₄₄ = 3.7.", "A polycrystal, by Hill's mean: bulk modulus 15.4 GPa, shear modulus 7.5 GPa, Young's modulus 19.3 GPa, Poisson's ratio 0.29. The crystal is so anisotropic that the mean is only a rough guide, since Reuss's and Voigt's bounds put the shear modulus between 5.4 and 9.5 GPa."]}, "run_times": {"this_calculation": ["The learned potential PET-OMat, finite-difference Hessian to precondition DFT's relaxation, 2 runs (2 atoms): 1 s each on 4 vCPUs (AMD EPYC).", "VASP, vdW-DF3-opt2 relaxation in a fixed cell for the elastic constants, 2 runs (2 atoms, 6×6×6 k-mesh, 1 step): 19 to 23 s each on 16 vCPUs.", "Together these used 11 vCPU-minutes."]}}